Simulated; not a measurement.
{"formula": "KSrBiCl6", "space_group": "P-31c", "property": "Bader charges", "method": {"name": "r²SCAN+rVV10, with Bader's analysis of the density", "program": "our DFT code", "known_error": "In our tests on over 100 crystals, our DFT code's and VASP's mean charges of an element differed by 0.01 e in the median, and by about 0.3 e at most, in perchlorates, where our DFT code's match a calculation with all the electrons."}, "notes": ["A Bader charge is not an oxidation state: in a salt it's usually smaller, and in an alloy it also counts how the atoms share the space.", "Our own script averages the atoms' charges, and gives any maximum of the density on a bond between two like atoms of a non-metal or metalloid to those atoms.", "The values leave out spin–orbit coupling.", "The remaining notes are on the crystal's structure and ground state.", "Without spin–orbit coupling, the gap in r²SCAN+rVV10 of a compound of Pb, Bi or Po can be far wider than the real one, as it is in PbTe and Bi₂Te₃.", "With spin–orbit coupling a gap in r²SCAN+rVV10 is usually too narrow, so it needn't be nearer the real one than the gap without."], "values": {"mean_charges_e": {"K": 0.88, "Sr": 1.63, "Bi": 1.77, "Cl": -0.71}, "mean_basin_volumes_Å3": {"K": 21.9, "Sr": 19.0, "Bi": 20.2, "Cl": 37.2}}, "structure": {"cell": {"a": 7.329, "c": 12.602}, "sites": [["K", "2b", 0, 0, 0], ["Sr", "2c", "1/3", "2/3", 0.25], ["Bi", "2d", "2/3", "1/3", 0.25], ["Cl", "12i", 0.0174, 0.37, 0.6284]], "relaxed_in": "r²SCAN+rVV10", "starting_structure": "a calculated one from the Alexandria database"}, "ground_state": {"method": "r²SCAN+rVV10", "program": "our DFT code", "energy_above_hull_meV_per_atom": 49, "magnetic_order": "none"}, "notes_on_the_results": {"notes": ["The basins leave out 3% of the cell, where the density is under 0.001 electrons per bohr³."]}, "run_times": {"this_property": ["Our DFT code, r²SCAN+rVV10 single point with Bader charges (18 atoms, 75 k-points): 13 s on 16 vCPUs (Intel Xeon)."]}}